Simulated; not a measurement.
{"what": "the O 1s XPS line, atom by atom", "series": ["the O 1s line in this stack, by the atom's bonds and depth, with typical atoms of the commonest and the most unlike bondings", "the O 1s line of a film, from that of the rutile SnO₂ beside it, by the film", "the O 1s line of O in each bonding at an interface, from that of the rutile SnO₂ there, by the stack"], "stack": "amorphous SiO₂ on rutile SnO₂(101)", "model": "The clean cell has 270 atoms and is 12.4 × 11.1 Å in the plane. It repeats 13 Å of rutile SnO₂ and 13 Å of amorphous SiO₂, with no vacuum. The periodic stack has 13 Å of rutile SnO₂(101), at its own lattice, and 13 Å of amorphous SiO₂, with two abrupt interfaces and no hydrogen. The glass was melted and quenched between the crystal's faces, with springs to keep the crystal whole, on the learned potential NEP89, and then annealed on the learned potential PET-MAD, while a restraint kept the layers from polarising along the normal. This one was chosen from 8 that r²SCAN relaxed, by their energies, gaps, built-in fields and odd coordinations. r²SCAN aged it by keeping whichever of 210 local disturbances lowered it, and relaxed its atoms and its period. In r²SCAN its highest filled orbital is a tail state, mostly on one O atom. It is one model of many possible local structures. In HSE06 the clean stack has filled states on O up to 0.5 eV over the crystal's valence edge, which can take a hole from a defect.", "method": "XPS binding energies by ΔSCF in VASP 6.6.1, with plane waves to 420 eV and PAW potentials, in the screened hybrid HSE06, the meta-GGA r²SCAN and the GGA PBEsol, each self-consistent. A binding energy is the total energy with one core electron taken from one atom, less the ground state's, with the atoms held. The valence electrons relax about the hole. The hole is spherical and has no spin, and the other core electrons are frozen, so there are no multiplets, spin–orbit splittings, satellites or widths. The structures were relaxed beforehand in our DFT code's HSE06. The runs have the one k-point (¼, ¼, ¼). The electron leaves the cell, and the hole's periodic images are removed by this study's own solution of Komsa and Pasquarello's model, with the layers' calculated optical permittivities. That leaves a lone hole at its nearest interface, with the thick layer on each side going on for ever, and with any layer of under 8.5 Å between them as it is. No layer has free carriers. The PAW files are O, Si_GW and Sn_d. VASP's warning from BRMIX comes once, as a charged cell's run starts from neutral atoms' densities, and is harmless there. Where mixing didn't settle, a run went on by direct minimisation, and any error from FEXCP is that first try's.", "known_errors": "Against measurements, this study's HSE06 values (r²SCAN's at metals) were off on average by 0.32 eV (28.4%) in 55 shifts of atoms at interfaces or defects (with the right sign in 50 of the 51 of 0.3 eV or more), 0.33 eV (12.1%) in 16 shifts between layers (with the right sign in 16 of the 16 of 0.3 eV or more) and 0.42 eV (42% of a typical shift of 1 eV) in 38 lines counted from another element's or from a metal's Fermi level. Our marks are 25% with nine right signs in ten for each of the first two groups, and 0.5 eV for the third. By those, the first misses. Without GeO₂'s values, whose miss led us to change Ge's PAW file, the first group was 0.29 eV (26.6%) off, and the first misses. 49 more measured values have no calculated one. A measured peak's assignment to a bonding is itself often inferred, and some were measured on another shell, as Ga's and Ge's 3d. Of the shifts in the first two groups, O's 12 were 0.50 eV (32.1%) off. As a test of the frozen core, HSE06's shifts between gas molecules were set against all-electron ΔSCF in PySCF: O 1s was, on average over 15 shifts, 0.02 eV (1%) off. In r²SCAN, a cell of twice the area moved six shifts in three clean stacks by up to 0.04 eV (4% of a shift of 1 eV), and a 4 × 4 mesh of k-points by up to 0.01. A shift between two layers includes this model's interface dipole. Its error can only be judged from the band offsets, which have the functional's own error too.", "conventions": "A shift is positive where the binding energy is higher, and counts from a layer's mean line in the clean stack: O 1s from that of the rutile SnO₂. A mean line is that of the layer's regular inner atoms, with their mean initial state and the mean screening of up to three of them. A shift's initial-state part is that of the core's Kohn–Sham level in the ground state, and its final-state part is the rest, which comes from how the hole is screened. Each binding energy is calculated as a difference from the same line in a gas, and put on an absolute scale by the measured O 1s at 539.9 eV in H₂O (as given in Huang, J. Chem. Theory Comput., 20, 7990, 2024). A shift uses no measured value. The valence edge of rutile SnO₂ is its bulk's, at the layer's middle in the clean stack, in each functional's own bands, and a crystal's includes spin–orbit coupling. Its distance from this cell's last filled level is our DFT code's, with r²SCAN's for PBEsol. A measurement from the Fermi level is higher by that level's height over the edge. An IAO charge is an atom's charge in our DFT code's intrinsic atomic orbitals, in HSE06, without the hole. Atoms keep their numbers in the clean stack. A depth counts from the plane that divides two layers, which an interface's own atoms can lie on either side of. Interface 1 is rutile SnO₂(101) under amorphous SiO₂. Interface 2 is rutile SnO₂(101) over amorphous SiO₂.", "mean_lines": [{"line": "O 1s", "layer": "rutile SnO₂", "inner_atoms": 51, "of_which_a_hole_counts_in_the_mean": 3, "shift_eV": "the zero", "O 1s binding energy from the valence edge of rutile SnO₂, eV": {"HSE06": 527.71, "r²SCAN": 528.59, "PBEsol": 528.87}, "standard_deviation_of_their_initial_state_shifts_in_PBEsol_eV": 0.21, "slope_of_the_layer's_initial_state_shifts_along_z_in_PBEsol_eV_per_nm": 0.12, "part of the line that is screening by the other layers, in the continuum model, eV": 0.05}, {"line": "O 1s", "layer": "amorphous SiO₂", "inner_atoms": 42, "of_which_a_hole_counts_in_the_mean": 3, "shift_eV": {"HSE06": 1.06, "r²SCAN": 1.1, "PBEsol": 1.14}, "O 1s binding energy from the valence edge of rutile SnO₂, eV": {"HSE06": 528.77, "r²SCAN": 529.69, "PBEsol": 530.02}, "standard_deviation_of_their_initial_state_shifts_in_PBEsol_eV": 0.15, "slope_of_the_layer's_initial_state_shifts_along_z_in_PBEsol_eV_per_nm": 0.19, "part of the line that is screening by the other layers, in the continuum model, eV": -0.1}], "atoms_with_a_hole": [{"atom": "O267", "place": "0.6 Å into the amorphous SiO₂ from interface 1", "bonds_angstrom": {"Si184": 1.619, "Sn42": 1.948}, "bond_angles_degrees": [131], "iao_charge": -0.94, "O 1s shift, eV": {"HSE06": -0.24, "r²SCAN": -0.22, "PBEsol": -0.21}, "parts_of_PBEsol's_shift_eV": {"initial_state": -1.03, "final_state": 0.82}}, {"atom": "O244", "place": "1.9 Å into the amorphous SiO₂ from interface 1", "bonds_angstrom": {"Si169": 1.615, "Si162": 1.673}, "bond_angles_degrees": [122], "iao_charge": -0.94, "O 1s shift, eV": {"HSE06": 0.22, "r²SCAN": 0.25, "PBEsol": 0.25}, "parts_of_PBEsol's_shift_eV": {"initial_state": -1.18, "final_state": 1.43}}, {"atom": "O207", "place": "5.0 Å into the amorphous SiO₂ from interface 1", "bonds_angstrom": {"Si179": 1.625, "Si151": 1.628}, "bond_angles_degrees": [152], "iao_charge": -0.91, "O 1s shift, eV": {"HSE06": 1.19, "r²SCAN": 1.24, "PBEsol": 1.29}, "parts_of_PBEsol's_shift_eV": {"initial_state": -0.45, "final_state": 1.74}}, {"atom": "O136", "place": "5.5 Å into the amorphous SiO₂ from interface 1", "bonds_angstrom": {"Si156": 1.592, "Si164": 1.599}, "bond_angles_degrees": [142], "iao_charge": -0.93, "O 1s shift, eV": {"HSE06": 0.91, "r²SCAN": 0.95, "PBEsol": 1.0}, "parts_of_PBEsol's_shift_eV": {"initial_state": -0.88, "final_state": 1.88}}, {"atom": "O191", "place": "6.4 Å into the amorphous SiO₂ from interface 1", "bonds_angstrom": {"Si183": 1.605, "Si188": 1.614}, "bond_angles_degrees": [138], "iao_charge": -0.93, "O 1s shift, eV": {"HSE06": 1.01, "r²SCAN": 1.04, "PBEsol": 1.09}, "parts_of_PBEsol's_shift_eV": {"initial_state": -0.68, "final_state": 1.77}}, {"atom": "O221", "place": "0.3 Å into the amorphous SiO₂ from interface 2", "bonds_angstrom": {"Si166": 1.628, "Si190": 1.653}, "bond_angles_degrees": [146], "iao_charge": -0.93, "O 1s shift, eV": {"HSE06": 1.35, "r²SCAN": 1.37, "PBEsol": 1.31}, "parts_of_PBEsol's_shift_eV": {"initial_state": 0.07, "final_state": 1.24}}, {"atom": "O216", "place": "at interface 2", "bonds_angstrom": {"Si166": 1.617, "Sn9": 2.095, "Sn2": 2.191}, "bond_angles_degrees": [90, 118, 141], "iao_charge": -0.9, "O 1s shift, eV": {"HSE06": 0.76, "r²SCAN": 0.76, "PBEsol": 0.74}, "parts_of_PBEsol's_shift_eV": {"initial_state": 0.08, "final_state": 0.66}}, {"atom": "O148", "place": "at interface 2", "bonds_angstrom": {"Si166": 1.63, "Sn10": 1.942}, "bond_angles_degrees": [114], "iao_charge": -0.89, "O 1s shift, eV": {"HSE06": 0.98, "r²SCAN": 0.94, "PBEsol": 0.9}, "parts_of_PBEsol's_shift_eV": {"initial_state": 0.22, "final_state": 0.68}}, {"atom": "O202", "place": "0.7 Å into the rutile SnO₂ from interface 2", "bonds_angstrom": {"Si158": 1.688, "Sn1": 2.052, "Sn3": 2.085}, "bond_angles_degrees": [93, 121, 143], "iao_charge": -0.89, "O 1s shift, eV": {"HSE06": 1.08, "r²SCAN": 1.05, "PBEsol": 0.99}, "parts_of_PBEsol's_shift_eV": {"initial_state": 0.41, "final_state": 0.58}}, {"atom": "O268", "place": "0.9 Å into the rutile SnO₂ from interface 2", "bonds_angstrom": {"Sn1": 1.976, "Sn2": 2.048, "Sn8": 2.048}, "bond_angles_degrees": [103, 104, 143], "iao_charge": -0.89, "O 1s shift, eV": {"HSE06": -0.06, "r²SCAN": -0.09, "PBEsol": -0.06}, "parts_of_PBEsol's_shift_eV": {"initial_state": -0.26, "final_state": 0.2}}, {"atom": "O98", "place": "3.1 Å into the rutile SnO₂ from interface 2", "bonds_angstrom": {"Sn15": 1.953, "Sn11": 1.969}, "bond_angles_degrees": [134], "iao_charge": -0.94, "O 1s shift, eV": {"HSE06": -1.33, "r²SCAN": -1.32, "PBEsol": -1.24}, "parts_of_PBEsol's_shift_eV": {"initial_state": -1.24, "final_state": 0.0}}, {"atom": "O52", "place": "5.7 Å into the rutile SnO₂ from interface 2", "bonds_angstrom": {"Sn23": 2.045, "Sn21": 2.062, "Sn15": 2.108}, "bond_angles_degrees": [103, 127, 129], "iao_charge": -0.89, "O 1s shift, eV": {"HSE06": -0.2, "r²SCAN": -0.2, "PBEsol": -0.19}, "parts_of_PBEsol's_shift_eV": {"initial_state": -0.18, "final_state": -0.01}}, {"atom": "O60", "place": "5.7 Å into the rutile SnO₂ from interface 2", "bonds_angstrom": {"Sn12": 2.05, "Sn22": 2.06, "Sn28": 2.063}, "bond_angles_degrees": [101, 129, 130], "iao_charge": -0.88, "O 1s shift, eV": {"HSE06": 0.12, "r²SCAN": 0.12, "PBEsol": 0.11}, "parts_of_PBEsol's_shift_eV": {"initial_state": 0.1, "final_state": 0.01}}, {"atom": "O56", "place": "5.8 Å into the rutile SnO₂ from interface 2", "bonds_angstrom": {"Sn19": 2.055, "Sn28": 2.059, "Sn30": 2.071}, "bond_angles_degrees": [100, 129, 131], "iao_charge": -0.89, "O 1s shift, eV": {"HSE06": 0.03, "r²SCAN": 0.03, "PBEsol": 0.02}, "parts_of_PBEsol's_shift_eV": {"initial_state": 0.01, "final_state": 0.01}}], "agreement_of_the_functionals_on_those_shifts": {"margin": 0.1, "all methods": {"on_each_atom's_sign": {"agree": 12, "disagree": 0, "too_close_to_tell": 2}, "on_each_pair's_order": {"agree": 80, "disagree": 0, "too_close_to_tell": 11}}, "r²SCAN against HSE06": {"on_each_atom's_sign": {"agree": 12, "disagree": 0, "too_close_to_tell": 2}, "on_each_pair's_order": {"agree": 81, "disagree": 0, "too_close_to_tell": 10}, "mean_difference": 0.00714, "mean_absolute_difference_as_percent_of_the_mean_size": 3.2, "mean_absolute_difference_in_changes_between_atoms_as_percent_of_their_mean_size": 3.7}, "PBEsol against HSE06": {"on_each_atom's_sign": {"agree": 12, "disagree": 0, "too_close_to_tell": 2}, "on_each_pair's_order": {"agree": 80, "disagree": 0, "too_close_to_tell": 11}, "mean_difference": 0.0129, "mean_absolute_difference_as_percent_of_the_mean_size": 7.2, "mean_absolute_difference_in_changes_between_atoms_as_percent_of_their_mean_size": 8.5}}, "PBEsol's initial-state shifts of all the O atoms, with no hole": [{"layer": "rutile SnO₂", "bonded_to": "two Sn", "atoms": 3, "mean_eV": -1.24, "range_eV": [-1.53, -0.94]}, {"layer": "rutile SnO₂", "bonded_to": "three Sn", "atoms": 81, "mean_eV": 0.03, "range_eV": [-0.35, 0.56]}, {"layer": "amorphous SiO₂", "bonded_to": "two Si", "atoms": 63, "mean_eV": -0.61, "range_eV": [-1.18, 0.07]}, {"layer": "amorphous SiO₂", "bonded_to": "two Si and one Sn", "atoms": 2, "mean_eV": 0.1, "range_eV": [-0.06, 0.27]}, {"layer": "amorphous SiO₂", "bonded_to": "one Si and one Sn", "atoms": 17, "mean_eV": -0.75, "range_eV": [-1.25, 0.22]}, {"layer": "amorphous SiO₂", "bonded_to": "two Sn and one Si", "atoms": 14, "mean_eV": 0.29, "range_eV": [-0.31, 0.74]}], "median minutes for one hole on 32 CPUs, with each functional starting from the last one's orbitals": {"PBEsol": 6.3, "r²SCAN": 6.7, "HSE06": 42.8}, "run_times": ["single points of the ground state in VASP, in PBEsol, then r²SCAN, then HSE06 (270 atoms): 3,866 s on 32 vCPUs (AMD EPYC).", "single points with a core hole in VASP, in PBEsol, then r²SCAN, then HSE06, 14 runs (270 atoms): 2,351 to 4,135 s each on 32 vCPUs (AMD EPYC, Intel Xeon)."]}